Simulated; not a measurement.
{"formula": "C17H12FNO3", "space_group": "P2_1", "property": "orbital make-up of the electronic states", "method": {"name": "r²SCAN+rVV10, with Löwdin's projections of the states", "program": "our DFT code", "known_error": "In our tests on 61 crystals, our DFT code and VASP agreed within 0.05 eV on a centre and 1 point on a share nine times in ten, but another choice of orbitals often changes a share by 10 to 60% of itself, and typically moves a centre by 0.1 eV, or by 0.3 for an early metal's d and 0.7 for a metal's p."}, "notes": ["Our DFT code projects the states on free atoms' orbitals, made orthogonal by Löwdin's method, and our own script averages over energy, so counts and shares are approximate.", "A shell's centre is the mean energy of the middle 80% of its filled states, over all its element's atoms, and its marks are the means around their 10% and 90% points. Its count includes its share of the bonds, so a formally empty shell has one too.", "Energies are from the valence-band top, and states are counted down to −12 eV. A shell may have gaps between its marks, so its centre is a mean and needn't be a level. Weight in a distant band can pull a mark far out, and the centre too.", "The shares of the highest filled and the lowest empty state are means over any states that are degenerate with them. Those within 0.3 eV can differ, since a flatter band nearby can outweigh that state.", "The rest of the states lies in shells that aren't named, such as most elements' outer s, or in no orbital, as between the atoms.", "The remaining notes are on the crystal's structure and ground state.", "In a crystal of molecules, the gap in r²SCAN+rVV10 was typically 35 to 45% narrower than by G₀W₀ in our tests."], "caution": "Some of these results are doubtful; see the notes after them.", "structure": {"cell": {"a": 3.678, "b": 19.624, "c": 8.827, "beta": 91.51}, "sites": [["C", "2a", 0.0282, 0, 0.3055], ["C", "2a", 0.0155, 0.5091, 0.8492], ["C", "2a", 0.0924, 0.957, 0.056], ["C", "2a", 0.1757, 0.9415, 0.3688], ["C", "2a", 0.242, 0.8968, 0.1149], ["C", "2a", 0.2065, 0.2739, 0.4621], ["C", "2a", 0.2195, 0.2046, 0.4209], ["C", "2a", 0.282, 0.8899, 0.2721], ["C", "2a", 0.3362, 0.7732, 0.0652], ["C", "2a", 0.3537, 0.8415, 0.0131], ["C", "2a", 0.3112, 0.3239, 0.3637], ["C", "2a", 0.3363, 0.1863, 0.2803], ["C", "2a", 0.4369, 0.7225, 0.9696], ["C", "2a", 0.4081, 0.0334, 0.7127], ["C", "2a", 0.4351, 0.3071, 0.2182], ["C", "2a", 0.4434, 0.2367, 0.1771], ["C", "2a", 0.4472, 0.1318, 0.8604], ["H", "2a", 0.0523, 0.9616, 0.9347], ["H", "2a", 0.1392, 0.5553, 0.8935], ["H", "2a", 0.1098, 0.2874, 0.5732], ["H", "2a", 0.1358, 0.1663, 0.5008], ["H", "2a", 0.2059, 0.9364, 0.4907], ["H", "2a", 0.1143, 0.039, 0.7062], ["H", "2a", 0.2319, 0.7609, 0.1751], ["H", "2a", 0.2985, 0.3774, 0.3943], ["H", "2a", 0.405, 0.8445, 0.3205], ["H", "2a", 0.3481, 0.1332, 0.2474], ["H", "2a", 0.4739, 0.5549, 0.3887], ["H", "2a", 0.4829, 0.9801, 0.729], ["O", "2a", 0.2496, 0.1635, 0.7757], ["O", "2a", 0.4024, 0.6543, 0.0072], ["O", "2a", 0.4476, 0.5676, 0.1542], ["N", "2a", 0.4623, 0.8579, 0.876], ["F", "2a", 0.0816, 0.5503, 0.601]], "relaxed_in": "r²SCAN+rVV10", "starting_structure": "a measured one from the Crystallography Open Database"}, "values": {"filled_shells": {"C 2p": {"electrons_per_atom": 2.7, "centre_eV": -5.09, "lower_mark_eV": -9.7, "upper_mark_eV": -1.1}, "H 1s": {"electrons_per_atom": 0.7, "centre_eV": -5.92, "lower_mark_eV": -10.1, "upper_mark_eV": -3.2}, "O 2p": {"electrons_per_atom": 4.3, "centre_eV": -4.95, "lower_mark_eV": -9.1, "upper_mark_eV": -2.1}, "N 2p": {"electrons_per_atom": 3.6, "centre_eV": -3.29, "lower_mark_eV": -9.0, "upper_mark_eV": -0.7}, "F 2p": {"electrons_per_atom": 5.3, "centre_eV": -6.14, "lower_mark_eV": -9.3, "upper_mark_eV": -3.4}}, "shares_within_0.3_eV_of_the_valence_band_top_percent": {"C 2p": 84, "N 2p": 12, "F 2p": 2, "O 2p": 1, "the rest": 1}, "shares_within_0.3_eV_of_the_conduction_band_bottom_percent": {"C 2p": 78, "N 2p": 16, "O 2p": 2, "F 2p": 1, "the rest": 4}, "shares_of_the_highest_filled_state_percent": {"C 2p": 86, "N 2p": 11, "O 2p": 2, "F 2p": 1, "the rest": 1}, "shares_of_the_lowest_empty_state_percent": {"C 2p": 76, "N 2p": 16, "O 2p": 2, "F 2p": 1, "the rest": 5}}, "ground_state": {"method": "r²SCAN+rVV10", "program": "our DFT code", "energy_above_hull_meV_per_atom": 254, "magnetic_order": "none"}, "notes_on_the_results": {"notes": ["What a shell has below the lowest energy that is counted, as in the 2s bands of N, O and F, is left out, so its count can be short. That limit may run through a band here, so the marks and centres of H 1s may depend on it.", "The remaining notes are on the crystal's structure and ground state.", "Its volume ends 7% smaller than in the measured structure from which it began. The calculation leaves out thermal and zero-point expansion."]}, "run_times": {"this_property": ["Our DFT code, r²SCAN+rVV10 single point with density of states (68 atoms, 63 k-points, 315-point k-mesh for the density of states): 3.6 min on 16 vCPUs (AMD EPYC)."]}}